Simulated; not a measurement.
{"formula": "Cs2Mo3O9(SeO3)", "space_group": "P6_3", "property": "refractive index and optical absorption", "method": {"name": "r²SCAN by independent particles, moved to HSE06's gap, without excitons, local fields, phonons or spin–orbit coupling", "program": "dft", "known_error": "In our tests on 54 crystals with direct gaps over 1.2 eV, it missed the refractive index measured below the gap by 3% on average, while Abbe numbers were about a quarter too high, and absorption near the edge was often only half the measured."}, "notes": ["The onsets share the error of HSE06's gap. In our tests on 25 oxides of early transition metals to which it gave 2 to 4 eV, HSE06 missed the measured gap, mostly an edge of absorption, by 0.4 eV on average, and was usually too wide.", "The remaining notes are on the crystal's structure and ground state.", "The gap in r²SCAN is typically 20 to 30% too narrow, by our tests."], "values": {"refractive_index_at_long_wavelengths": 2.08, "electronic_permittivity": 4.33, "refractive_index_at_589_nm": 2.16, "refractive_index_at_589_nm_by_polarisation": {"across c": 2.18, "along c": 2.12}, "birefringence_at_long_wavelengths": 0.05, "birefringence_at_589_nm": 0.064, "abbe_number": 19, "onset_of_direct_absorption_at_1_per_μm_eV": 3.82, "onset_above_band_gap_eV": 0.02, "onset_of_direct_absorption_at_10_per_μm_eV": 4.5, "direct_absorption_at_589_nm_per_μm": 0, "efficiency_of_an_ideal_solar_cell_0.5_μm_thick_by_direct_absorption_percent": 0.2}, "structure": {"cell": {"a": 7.328, "c": 12.542}, "sites": [["Cs", "2b", "1/3", "2/3", 0], ["Cs", "2b", "1/3", "2/3", 0.3682], ["Mo", "6c", 0.1353, 0.3389, 0.7019], ["Se", "2a", 0, 0, 0.4245], ["O", "6c", 0.089, 0.5471, 0.745], ["O", "6c", 0.1166, 0.8716, 0.8671], ["O", "6c", 0.1231, 0.2516, 0.1914], ["O", "6c", 0.2, 0.3991, 0.5705]], "relaxed_in": "r²SCAN", "starting_structure": "a calculated one from the Materials Project"}, "ground_state": {"method": "r²SCAN", "program": "dft", "energy_above_hull_meV_per_atom": 0, "magnetic_order": "none"}, "notes_on_the_results": {"notes": ["Every transition is moved up by 0.91 eV, which makes the least direct gap 3.80 eV, as in HSE06. That is also its band gap.", "The transition across r²SCAN's least direct gap, at Γ, is weak: its Kane energy 2|p|²/m is 0.14 eV, as a mean over polarisations (0.22 across c and 0.00 along c). That is summed over the 4 transitions within about 0.03 eV of the lowest. The first transition at that point whose mean Kane energy is 1 eV or more lies 0.94 eV higher.", "The polarisations' onsets lie close together: their spread, from where one reaches 1 per μm to where all do, is 0.02 eV.", "Up to 11 eV, the mean ε₂, smoothed by 0.1 eV, has peaks of 6.8 at 4.9 eV, 3.5 at 8.1 eV and 3.7 at 8.9 eV."]}, "run_times": {"this_property": ["HSE06 single point with band energies (36 atoms, 32 k-points, bands at 2 k-points): 68 s on 32 vCPUs (AMD EPYC).", "r²SCAN single point with independent-particle optics (36 atoms, 48 k-points, 297 bands, k·p interpolation between the k-points): 2.9 min on 4 vCPUs (AMD EPYC).", "r²SCAN single point with independent-particle optics (36 atoms, 48 k-points, 1 k-point for the optics, 90 empty bands): 20 s on 16 vCPUs (AMD EPYC).", "Together these used 53 vCPU-minutes."]}}